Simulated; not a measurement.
{"formula": "Sr2MgSi2O7", "space_group": "P-42_1m", "property": "relaxed structure and ground state", "method": {"name": "PBE+D3", "program": "dft", "in_general": "The crystal is relaxed with density functional theory in a plane-wave PAW code, using PBE+D3, with spin. That is PBE, a GGA functional, with the D3(BJ) correction for dispersion forces. DFT starts from a learned potential's guess (PET-MAD or PET-OMat) where that lies near the starting structure, and from the starting structure too where the guess goes far. A few collinear magnetic orders are tried wherever a moment survives, and the relaxation keeps the starting symmetry unless such an order lowers it. All this is at 0 K, for perfectly ordered crystals, without zero-point energy, spin–orbit coupling or a Hubbard U."}, "values": {"volume_Å3_per_atom": 13.88, "density_g_per_cm3": 3.67, "formation_energy_eV_per_atom": -3.061, "band_gap_eV": 4.65, "least_direct_gap_eV": 4.92, "magnetic_order": "none"}, "structure": {"cell": {"a": 8.025, "c": 5.172}, "sites": [["Sr", "4e", 0.1655, 0.6655, 0.4922], ["Mg", "2a", 0, 0, 0], ["Si", "4e", 0.3606, 0.8606, 0.0566], ["O", "2c", 0, 0.5, 0.8347], ["O", "4e", 0.3595, 0.8595, 0.7445], ["O", "8f", 0.0796, 0.1888, 0.7989]], "relaxed_in": "PBE+D3", "starting_structure": "a measured one from the Crystallography Open Database", "before_relaxation": {"space_group": "P-42_1m", "cell": {"a": 8.011, "c": 5.164}, "sites": [["Sr", "4e", 0.1659, 0.6659, 0.4926], ["Mg", "2a", 0, 0, 0], ["Si", "4e", 0.3647, 0.8647, 0.0542], ["O", "2c", 0, 0.5, 0.842], ["O", "4e", 0.3616, 0.8616, 0.7494], ["O", "8f", 0.0788, 0.1947, 0.8111]]}}, "measured": ["Measured at 293 K: a = 8.011 Å and c = 5.164 Å (Endo et al., Inorganic Chemistry, 2010; COD 4317123). The relaxed volume is 0.5% larger. In the measured cell, the relaxed fractional coordinates put every atom within 0.08 Å of its measured place."], "notes_on_the_results": {"notes": ["Relaxed Sr₂MgSi₂O₇: space group P-42_1m, 24 atoms in the primitive cell, 13.88 Å³ per atom, 3.67 g/cm³", "Neighbours: Sr has 8 O at 2.55 to 2.78 Å. Mg has 4 O at 1.95 Å [MgO₄ tetrahedron, angles 107 to 115°]. Si has 4 O (1 at 1.61, 2 at 1.64 and 1 at 1.68 Å) [SiO₄ tetrahedron, angles 102 to 117°]. O1 has 2 Si at 1.68 Å (141° apart) and 2 Sr at 2.58 Å. O2 has 1 Si at 1.61 Å and 3 Sr (1 at 2.56 and 2 at 2.75 Å). O3 has 1 Si at 1.64 Å, 1 Mg at 1.95 Å and 2 Sr at 2.55 and 2.78 Å. The shortest Mg–Si distance is 3.12 Å, Sr–Si 3.16 Å, Si–Si 3.16 Å, Sr–Sr 3.76 Å and Sr–Mg 3.93 Å.", "Formation energy: −3.061 eV per atom, from fcc Sr (space group Fm-3m), hcp Mg (space group P6_3/mmc), Si (space group Fd-3m) and O₂ molecules.", "Magnetism: no moments survive from a start with parallel spins.", "Band gap (PBE+D3): 4.65 eV, indirect, from Z to Γ. The least direct gap is 4.92 eV, at Γ."]}, "run_times": {"this_calculation": ["PBE+D3 single point, 2 runs (24 atoms): 15 s (175 k-points) and 31 s (24 k-points, spin-polarised) on 4 vCPUs.", "PBE+D3 relaxation (24 atoms, 24 k-points, 6 steps): 10 s on 4 vCPUs (AMD EPYC).", "PBE+D3 single point with band energies, 2 runs (24 atoms, 24 k-points): 21 s (bands at 39 k-points) and 27 s (bands at 13 k-points) on 4 vCPUs (AMD EPYC).", "s-dftd3, D3 dispersion energies at several volumes (24 atoms): 1 s on 4 vCPUs (AMD EPYC).", "Together these used 7.0 vCPU-minutes."]}}